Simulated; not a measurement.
{"formula": "Bi2HgNpO8", "space_group": "Cmmm", "property": "optical response and colour of a metal", "method": {"name": "r²SCAN", "program": "dft", "known_error": "In our tests on 21 metals, its reflectance near 633 nm missed the measured one by 4 percentage points in the median, but by 19 to 28 in copper, TiN and AuAl₂, and in an earlier test by 38 in VN."}, "notes": ["The spectrum is that of independent particles, without local fields or spin–orbit coupling. The free electrons' damping isn't calculated, but taken as 0.1 eV. The transitions between bands are smeared by 0.1 eV, and their lifetimes, which would smooth peaks and dips, are left out.", "A reflectance is a flat surface's at normal incidence, and the colour is that of its mirror reflection in daylight. They and ε are means over polarisations. The film is free-standing and has that mean ε, and the sunlight is AM1.5G. The sphere is far smaller than the wavelength, and a value for a range is a mean over photon energy. The dip is the lowest clear local minimum from 390 to 750 nm, and its place is only rough.", "Correlation, which makes the electrons of a narrow f band heavier, is left out, so the real plasma energies are probably lower. r²SCAN misplaces the f levels of Np, so the transitions from or to them are unreliable.", "The lowest plasmon is taken as the first energy at which ε₁ rises through zero with an ε₂ under 2, or under 5 if that zero is sharp. The strongest peak of energy loss can lie far higher. Over 8 eV ε₁ often grazes zero, so the plasmon can be many eV wide, and another zero could have counted. Its energy hasn't been tested against measurement."], "structure": {"cell": {"a": 6.906, "b": 7.209, "c": 7.365}, "sites": [["Bi", "4k", 0, 0, 0.2483], ["Hg", "2b", 0.5, 0, 0], ["Np", "2c", 0.5, 0, 0.5], ["O", "4g", 0.1993, 0, 0], ["O", "4h", 0.1979, 0, 0.5], ["O", "8n", 0, 0.3132, 0.3027]], "relaxed_in": "r²SCAN", "starting_structure": "a calculated one from the Alexandria database"}, "values": {"unscreened_plasma_energy_of_free_electrons_eV": 1.97, "least_unscreened_plasma_energy_over_polarisations_eV": 1.74, "polarisation_of_plasmon_and_onset": "along c", "lowest_plasmon_eV": 10.24, "interband_onset_eV": null, "reflectance_percent": {"450 nm": 25, "550 nm": 22, "633 nm": 17, "650 nm": 19}, "permittivity_at_633_nm": {"ε1": 4.9, "ε2": 1.7}, "dip_in_reflectance": {"wavelength_nm": 620, "reflectance_percent": 17}, "interband_ε2": {"0.5 eV": 2.6, "0.75 eV": 3.8, "1 eV": 3.3, "1.25 eV": 4.9, "1.5 eV": 5.5, "2 eV": 1.6, "3 eV": 5.2, "5 eV": 5.2}, "colour_CIELAB": {"L*": 53, "a*": -4, "b*": -7, "C*": 8}, "sunlight_absorbed_by_an_opaque_piece_percent": 76, "daylight_through_a_10_nm_film_percent": 73, "width_of_hyperbolic_range_eV": 0.0, "absorption_of_a_small_sphere_in_water_um2_per_um3": {"400 to 700 nm": 8.8, "700 to 1350 nm": 6.5}, "mean_interband_ε2_from_800_to_2500_nm": 4.3}, "ground_state": {"method": "r²SCAN", "program": "dft", "energy_above_hull_meV_per_atom": 114, "magnetic_order": "none"}, "notes_on_the_results": {"notes": ["The free electrons' plasma energy is 1.97 eV (1.9 along a, 1.7 along b and 2.3 along c). The plasmon is given for light polarised along c, where the crystal conducts best. That polarisation's ε₁ first rises through zero at 0.56 eV, but with an ε₂ of 10 that is too damped to count as a plasmon. The lowest zero that is sharp, or has little loss, is the plasmon at 10.24 eV. By axis, the lowest plasmons are: none under 8 eV (a zero at 0.66 eV is too damped) along a, 0.60 eV along b and none under 8 eV (a zero at 0.56 eV is too damped) along c.", "Up to 8 eV, the mean ε₂ of the transitions between bands has 5 peaks, of which the lowest in energy and the most prominent are 7.3 at 1.4 eV, 6.0 at 3.1 eV, 6.0 at 4.4 eV and 6.4 at 5.4 eV. For light polarised along c, the ε₂ of the transitions between bands is already over 1 at 0.3 eV, the lowest energy that is looked at, so no onset is given. A clear window, in which it stays under 1 just above the plasmon, is looked for only where the plasmon lies under 5 eV.", "At 633 nm, depending on the polarisation, it reflects 19% along a, 21% along b and 12% along c, a contrast of 10 points by the unrounded values.", "Between 0.5 and 5 eV, a small sphere of it in water absorbs with its most prominent peak at 0.52 eV, where its cross-section for each volume is 14 μm² per μm³ and ε is −2.6 + 2.1i for the polarisation that absorbs most. By 5 eV that cross-section has risen further, to 28. The sphere's plasmon needs ε₁ near −3.5 and a small ε₂.", "From 6.55 eV to 6.86 eV, ε₁ is negative for one polarisation and positive for another, and that is the widest of several such stretches. But to count as hyperbolic it has to be larger in size than ε₂ in both, and no such range is 0.05 eV wide. Within that stretch it comes nearest at 6.68 eV, where ε is −0.23 + 3.8i along a, 1.6 + 3.8i along b and 2.2 + 4.2i along c."]}, "run_times": {"this_property": ["r²SCAN single point with independent-particle optics (12 atoms, 360 k-points, 68 empty bands, k·p interpolation between the k-points): 7.6 min on 4 vCPUs (AMD EPYC)."]}}